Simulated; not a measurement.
{"formula": "Nb2MoRu", "space_group": "P4/mmm", "property": "relaxed structure and formation energy", "method": {"name": "r²SCAN", "program": "dft", "known_error": "On alloys and other crystals with few anions or none in our tests, it missed measured formation enthalpies by 0.05 eV per atom and volumes by 1.5% on average. Its competing phases and elements may have used any of our builds. Put on one zero, their energies agreed within 0.13 meV per atom in nine of ten, but about one magnetic run in fifty ended in another state."}, "notes": ["A learned potential took the relaxation's first steps, and DFT finished it. No distortion of lower symmetry was looked for, except any that an order of spins or orbitals brings, so the crystal may be unstable against one.", "The hull is built from a list of measured and predicted phases of these elements, in the same method. Most of those were relaxed by a learned potential and then loosely by DFT, which in a few left the potential's cell as it was.", "In our tests the cohesive energies of 22 transition metals missed by 0.4 eV per atom on average, and a compound carries its elements' errors in proportion.", "The states at the Fermi level are averaged over about 0.1 eV.", "The formation energy is relative to bcc Nb, bcc Mo and hcp Ru."], "caution": "Some of these results are doubtful; see the notes after them.", "values": {"formation_energy_eV_per_atom": -0.28, "energy_above_hull_meV_per_atom": 0, "cohesive_energy_eV_per_atom": 6.48, "band_gap_eV": 0.0, "states_at_fermi_level_per_eV_per_atom": 0.35, "unenhanced_sommerfeld_coefficient_mJ_per_K2_per_mol_of_atoms": 0.82, "density_g_per_cm3": 9.82, "volume_Å3_per_atom": 16.19, "magnetic_order": "none", "dimensions_of_bonding": 3, "is_polar": false, "nearest_neighbours_Å": {"Nb–Mo": 2.76, "Nb–Ru": 2.76}, "neighbours": {"Nb": "4 Mo at 2.76 Å, 4 Ru at 2.76 Å and 6 Nb (2 at 3.18 and 4 at 3.19 Å)", "Mo": "8 Nb at 2.76 Å, 2 Mo at 3.18 Å and 4 Ru at 3.19 Å", "Ru": "8 Nb at 2.76 Å, 2 Ru at 3.18 Å and 4 Mo at 3.19 Å"}, "lowest_mixture_of_other_formulas": [{"formula": "Nb3Mo2Ru", "space_group": "Cmmm", "share_of_atoms": 0.75, "formation_energy_eV_per_atom": -0.234, "structure_is_from": "Alexandria"}, {"formula": "NbRu", "space_group": "Immm", "share_of_atoms": 0.25, "formation_energy_eV_per_atom": -0.309, "structure_is_by_analogy": true}], "energy_above_that_mixture_meV_per_atom": -27}, "structure": {"cell": {"a": 4.51, "c": 3.183}, "sites": [["Nb", "2e", 0, 0.5, 0.5], ["Mo", "1a", 0, 0, 0], ["Ru", "1c", 0.5, 0.5, 0]], "relaxed_in": "r²SCAN", "before_relaxation": {"source": "a calculated one from the Open Quantum Materials Database", "space_group": "P4/mmm", "cell": {"a": 4.531, "c": 3.199}, "sites": [["Nb", "2e", 0, 0.5, 0.5], ["Mo", "1a", 0, 0, 0], ["Ru", "1c", 0.5, 0.5, 0]]}}, "notes_on_the_results": {"notes": ["Another structure of this formula, one from the Materials Project in space group Fm-3m, lies 4 meV per atom below the crystal, which counts as a tie, and has nearly the same volume.", "No lower state came from starting with parallel or opposed spins."]}, "run_times": {"relaxation_and_ground_state": ["The learned potential PET-MAD, first guess at the structure, which DFT may not use (4 atoms): 18 s on 4 vCPUs (AMD EPYC).", "r²SCAN single point, 10 runs: from 5 s (4 atoms, 504 k-points, light settings) to 18 s (8 atoms, 256 k-points, spin-polarised, light settings) on 4 vCPUs (AMD EPYC), summing to 98 s.", "r²SCAN relaxation (4 atoms, 512 k-points, 4 steps): 10 s on 4 vCPUs (AMD EPYC).", "r²SCAN relaxation (4 atoms, 3,328 k-points, 4 steps): 10 s on 16 vCPUs (AMD EPYC).", "r²SCAN single point with band energies (4 atoms, 648 k-points, bands at 312 k-points): 11 s on 4 vCPUs (AMD EPYC).", "Together these used 12 vCPU-minutes."]}}